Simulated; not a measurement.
{"layers_of": "CO", "formula": "CO", "series": "Only the coverage changes.", "face": "δ-Ni₂Si(100)", "about": "Part of a network of reactions for the thermal atomic layer deposition of Ni2Si on itself. The slab was cut from the crystal at rev-vdW-DF2's lattice (a = 5.016, b = 3.715, c = 7.040 Å), and is 6.9 Å thick, with its lowest 44% of atoms held and Ni outermost. In rev-vdW-DF2 it had the lowest surface energy, by only 1 to 3%, of 57 endings of 9 low-index faces that aren't polar, each in its smallest cell, at chemical potentials midway between those of the film's equilibria with its two neighbouring solids. In rev-vdW-DF2's tests of this slab with Cl, CO and an adatom, a finer k-mesh than the energies' moved an energy of adsorption by up to 0.007 eV (0.5%), a wider cell (where the site was the same) by 0.009 eV (0.7%), and more held layers by 0.07 eV (5.0%), where the percentages are of those energies' mean size. The film is taken to be this form of the crystal, though it may grow in another, or be amorphous.", "method": "Plane-wave PAW DFT in our DFT code. rev-vdW-DF2 made the structures and vibrations, from starts that learned potentials proposed, and r²SCAN+rVV10, optB88-vdW and RPBE are single points on those structures. optB88-vdW is close kin to rev-vdW-DF2, so their agreement shows little. RPBE has no dispersion, so it binds large fragments too weakly, to the slab and to each other. A star marks what is adsorbed. Energies are electronic, with no zero-point energy unless they say so. PET-MAD ran with D3 dispersion. The slab is Ni48Si24, with its lowest 32 atoms held, in a cell of 1.05 nm² by 22.5 Å, with a dipole correction. Its k-mesh is 2×2 shifted for structures and 3×3 for energies, which are extrapolated from a Gaussian smearing of 0.2 eV. Each energy had a search for lower electronic states. rev-vdW-DF2's also tested for a magnet, and the other methods have spin only where it found one. Each layer is the lowest that was found with every copy whole and touching the slab, and with no atom of the slab over about 1.8 Å from its site. It has to repeat with the cell, so an order that doesn't fit is missed. Copies may not come within bonding distance, of about 1.25 single bonds, except by metal, Si or B atoms, or as bare P. Nothing here tests a layer against breaking up, or against a compound of the film.", "known_errors": ["Against 9 binding energies of H, O and small molecules on Ru, Rh and Ir, derived from measurements, the mean absolute error was 0.33 eV (29% of the mean size) in rev-vdW-DF2, 0.49 (43%) in r²SCAN+rVV10, 0.33 (29%) in optB88-vdW and 0.29 (25%) in RPBE. In rev-vdW-DF2, all of them were too strong. RPBE's error is mostly that of NH₃ and two alkanes, which it binds too weakly or not at all. In rev-vdW-DF2, 7 differences between them of over 0.2 eV (0.61 on average) were 25% off, and 100% had the right sign. So rev-vdW-DF2 missed our pass mark (0.2 eV and 25%, with differences under 50% off and 85% right in sign). Trends between faces are barely tested. No measured case had a halogen, a precursor or a large ligand, or was on Mo or a compound.", "Against the 7 densest layers seen in vacuum on Ru and Rh, the mean absolute error was 0.10 of a layer (17% of the mean size) in rev-vdW-DF2, 0.14 (23%) in r²SCAN+rVV10, 0.10 (17%) in optB88-vdW and 0.08 (14%) in RPBE. Ours end where one more molecule binds by under 30 kT, partly at assumed temperatures, and Cl's and Br's were 56% and 31% too dense in rev-vdW-DF2, though slow sticking may limit the measured ones. Against 2 measured falls of binding with coverage on Ru, the mean absolute error was 0.18 eV (41% of the mean size) in rev-vdW-DF2, 0.15 (34%) in r²SCAN+rVV10, 0.18 (40%) in optB88-vdW and 0.07 (16%) in RPBE. So rev-vdW-DF2 met our pass mark (20% in the layers, and 0.2 eV and 50% in the falls). No measured case was of a large ligand, or on Mo or a compound.", "For 42 random fragments and faces, a search twice as long from another seed differed by 0.010 eV a copy on average over 216 counts (4% of their mean change with coverage), and 0.24 at worst, where no atom of the slab had moved by over 0.8 Å. Where one had, it was 0.037 eV a copy on average over 69 counts (11% of their mean change with coverage), and 0.23 at worst.", "In 54 random cases with no spin in the narrower cells, VASP's r²SCAN+rVV10 gave the changes in a copy's mean energy with coverage within 0.011 eV of this program's on average (2.4% of their mean size), and 0.05 eV at worst."], "search": "At each count the learned potential PET-MAD began 64 to 96 relaxations, of ordered and random arrangements and of changes to the lowest. Another learned potential also ranked the lowest, with short anneals. DFT relaxed up to 4 of each count, and a lower one may exist.", "reaction": "CO(g) → CO*", "how_to_read": "A further copy's energy is the mean for those added since the row before. Structures have z from the clean slab's highest atom. Only the last listed copy vibrates, with everything else still, and it needn't be a typical one.", "clean_face_in_rev-vdW-DF2": {"sides_Å": [[10.24, 0.0], [-0.55, 10.22]], "repeats_of_its_smallest_cell": 4, "work_function_eV": 4.95, "highest_atoms_Å": "Ni 7.19 0.84 -2.36; Ni 4.50 3.40 -2.36; Ni 9.34 8.51 -2.36; Ni 1.80 5.95 -2.36; Ni 5.19 6.83 -1.86; Ni 2.49 9.38 -1.86; Ni 7.89 4.27 -1.86; Ni 0.35 1.72 -1.85; Ni 6.86 8.59 -1.33; Ni 4.71 0.92 -1.33; Ni 9.55 6.03 -1.33; Ni 2.01 3.48 -1.33; Si 8.38 10.20 -0.63; Si 6.24 2.53 -0.63; Si 0.85 7.64 -0.63; Si 3.54 5.09 -0.63; Si 4.67 8.98 -0.65; Si 2.52 1.31 -0.65; Si 7.36 6.42 -0.64; Si -0.17 3.87 -0.65; Ni 3.08 7.30 -0.69; Ni 0.39 9.86 -0.69; Ni 5.78 4.75 -0.69; Ni 8.47 2.20 -0.69; Ni 6.74 0.36 0.00; Ni 4.04 2.91 0.00; Ni 8.88 8.02 0.00; Ni 1.34 5.47 0.00"}, "layers": [{"copies": 1, "per_nm²": 1.0, "each_further_copy_eV": {"rev-vdW-DF2": -1.84, "r²SCAN+rVV10": -2.01, "optB88-vdW": -1.78, "RPBE": -1.5, "range": "0.51 eV, 29% of their mean size (0.23 eV without RPBE)", "signs": "agree"}, "in_rev-vdW-DF2": {"copies_by_their_bonds": {"C to 1 Ni": 1}, "bonds_to_the_slab_Å": {"C–Ni": "1.77"}, "mean_bader_charge_e": -0.18, "work_function_eV": 5.13, "largest_move_of_a_slab_atom_Å": 0.1, "the_last_copy's_wavenumbers_cm-1": "41 45 370 381 407 2022", "structure_Å": "C 8.87 8.01 1.87; O 8.86 8.01 3.02"}}, {"copies": 4, "per_nm²": 3.8, "each_further_copy_eV": {"rev-vdW-DF2": -1.89, "r²SCAN+rVV10": -2.08, "optB88-vdW": -1.84, "RPBE": -1.51, "range": "0.57 eV, 31% of their mean size (0.24 eV without RPBE)", "signs": "agree"}, "mean_of_all_copies_eV": {"rev-vdW-DF2": -1.88, "r²SCAN+rVV10": -2.06, "optB88-vdW": -1.83, "RPBE": -1.51}, "in_rev-vdW-DF2": {"copies_by_their_bonds": {"C to 1 Ni": 4}, "bonds_to_the_slab_Å": {"C–Ni": "1.77"}, "to_the_nearest_other_copy_Å": "3.71", "mean_bader_charge_e": -0.16, "work_function_eV": 5.56, "largest_move_of_a_slab_atom_Å": 0.11, "the_last_copy's_wavenumbers_cm-1": "47 49 369 385 406 2025", "structure_Å": "C 6.73 0.35 1.83; O 6.72 0.35 2.98; C 8.88 8.02 1.83; O 8.87 8.02 2.98; C 1.34 5.46 1.83; O 1.33 5.46 2.98; C 4.04 2.91 1.83; O 4.03 2.91 2.98"}}, {"copies": 6, "per_nm²": 5.7, "each_further_copy_eV": {"rev-vdW-DF2": -1.46, "r²SCAN+rVV10": -1.54, "optB88-vdW": -1.47, "RPBE": -1.09, "range": "0.45 eV, 32% of their mean size (0.08 eV without RPBE)", "signs": "agree"}, "mean_of_all_copies_eV": {"rev-vdW-DF2": -1.74, "r²SCAN+rVV10": -1.89, "optB88-vdW": -1.71, "RPBE": -1.37}, "in_rev-vdW-DF2": {"copies_by_their_bonds": {"C to 1 Ni": 6}, "bonds_to_the_slab_Å": {"C–Ni": "1.77"}, "to_the_nearest_other_copy_Å": "3.24 to 3.73", "mean_bader_charge_e": -0.16, "work_function_eV": 5.7, "largest_move_of_a_slab_atom_Å": 0.44, "the_last_copy's_wavenumbers_cm-1": "38 71 357 392 399 2015", "structure_Å": "C 3.80 2.64 1.84; O 3.68 2.49 2.97; C 1.15 -0.11 1.49; O 1.27 0.03 2.63; C 8.64 7.75 1.84; O 8.52 7.60 2.97; C 6.72 0.32 1.83; O 6.71 0.29 2.98; C 1.33 5.43 1.83; O 1.32 5.40 2.98; C 5.99 5.00 1.49; O 6.11 5.14 2.63"}}, {"copies": 8, "per_nm²": 7.6, "each_further_copy_eV": {"rev-vdW-DF2": -1.49, "r²SCAN+rVV10": -1.61, "optB88-vdW": -1.49, "RPBE": -1.05, "range": "0.56 eV, 40% of their mean size (0.12 eV without RPBE)", "signs": "agree"}, "mean_of_all_copies_eV": {"rev-vdW-DF2": -1.67, "r²SCAN+rVV10": -1.82, "optB88-vdW": -1.65, "RPBE": -1.29}, "in_rev-vdW-DF2": {"copies_by_their_bonds": {"C to 1 Ni": 8}, "bonds_to_the_slab_Å": {"C–Ni": "1.77"}, "to_the_nearest_other_copy_Å": "3.25", "mean_bader_charge_e": -0.16, "work_function_eV": 5.76, "largest_move_of_a_slab_atom_Å": 0.41, "the_last_copy's_wavenumbers_cm-1": "45 72 358 392 399 2011", "structure_Å": "C 3.70 2.59 1.82; O 3.53 2.44 2.95; C 3.23 7.49 1.47; O 3.33 7.63 2.61; C 8.62 2.38 1.47; O 8.73 2.51 2.61; C 1.08 -0.18 1.47; O 1.19 -0.04 2.61; C 8.54 7.70 1.82; O 8.38 7.55 2.95; C 6.40 0.04 1.82; O 6.23 -0.11 2.95; C 1.00 5.15 1.82; O 0.83 5.00 2.95; C 5.92 4.93 1.47; O 6.03 5.07 2.61"}}, {"copies": 9, "per_nm²": 8.6, "each_further_copy_eV": {"rev-vdW-DF2": -0.23, "r²SCAN+rVV10": -0.37, "optB88-vdW": -0.16, "RPBE": 0.57, "range": "0.94 eV, 283% of their mean size (0.21 eV without RPBE)", "signs": "differ, but only by RPBE's"}, "mean_of_all_copies_eV": {"rev-vdW-DF2": -1.51, "r²SCAN+rVV10": -1.66, "optB88-vdW": -1.49, "RPBE": -1.09}, "in_rev-vdW-DF2": {"copies_by_their_bonds": {"C to 1 Ni": 8, "C to 2 Ni": 1}, "bonds_to_the_slab_Å": {"C–Ni": "1.77 to 1.96"}, "to_the_nearest_other_copy_Å": "2.69 to 3.21", "mean_bader_charge_e": -0.17, "work_function_eV": 5.75, "largest_move_of_a_slab_atom_Å": 0.43, "the_last_copy_is_bonded": "C to 1 Ni", "the_last_copy's_wavenumbers_cm-1": "72 94 376 386 430 2037", "structure_Å": "C 8.10 12.77 1.45; O 8.22 13.03 2.56; C 5.97 4.98 1.48; O 6.10 5.13 2.61; C 1.00 5.16 1.81; O 0.84 5.04 2.94; C 0.51 10.06 1.49; O 0.55 10.21 2.63; C 4.87 0.35 0.80; O 4.24 0.15 1.78; C 8.74 7.53 1.80; O 8.69 7.23 2.91; C 3.58 2.96 1.84; O 3.35 3.01 2.96; C 3.26 7.35 1.48; O 3.42 7.37 2.62; C 6.75 10.12 1.87; O 7.08 9.94 2.96"}}, {"copies": 10, "per_nm²": 9.6, "each_further_copy_eV": {"rev-vdW-DF2": -0.26, "r²SCAN+rVV10": -0.4, "optB88-vdW": -0.22, "RPBE": 0.52, "range": "0.92 eV, 263% of their mean size (0.18 eV without RPBE)", "signs": "differ, but only by RPBE's"}, "mean_of_all_copies_eV": {"rev-vdW-DF2": -1.39, "r²SCAN+rVV10": -1.53, "optB88-vdW": -1.36, "RPBE": -0.93}, "in_rev-vdW-DF2": {"copies_by_their_bonds": {"C to 1 Ni": 8, "C to 2 Ni": 2}, "bonds_to_the_slab_Å": {"C–Ni": "1.77 to 1.95"}, "to_the_nearest_other_copy_Å": "2.61 to 3.04", "mean_bader_charge_e": -0.18, "work_function_eV": 5.72, "largest_move_of_a_slab_atom_Å": 0.78, "the_last_copy_is_bonded": "C to 1 Ni", "the_last_copy's_wavenumbers_cm-1": "71 104 365 394 406 2020", "structure_Å": "C 3.21 8.43 1.45; O 3.21 9.10 2.39; C 10.57 10.06 1.48; O 10.54 10.16 2.63; C 2.19 2.93 0.79; O 1.58 2.75 1.78; C 8.62 2.29 1.48; O 8.68 2.33 2.63; C 6.11 10.16 1.80; O 6.11 9.94 2.93; C 4.59 2.43 1.86; O 4.89 2.26 2.95; C 0.12 5.28 1.68; O -0.49 5.12 2.64; C 2.69 5.88 1.36; O 3.12 5.54 2.40; C 6.09 4.99 1.43; O 6.34 5.16 2.54; C 8.45 7.83 1.80; O 8.23 7.76 2.93"}}, {"copies": 12, "per_nm²": 11.5, "each_further_copy_eV": {"rev-vdW-DF2": 0.11, "r²SCAN+rVV10": -0.03, "optB88-vdW": 0.17, "RPBE": 1.0, "range": "1.03 eV, 315% of their mean size (0.20 eV without RPBE)", "signs": "too near zero to tell"}, "mean_of_all_copies_eV": {"rev-vdW-DF2": -1.14, "r²SCAN+rVV10": -1.28, "optB88-vdW": -1.11, "RPBE": -0.61}, "in_rev-vdW-DF2": {"copies_by_their_bonds": {"C to 1 Ni": 8, "C to 2 Ni": 3, "C to 2 Ni and 1 Si": 1}, "bonds_to_the_slab_Å": {"C–Ni": "1.78 to 2.01", "C–Si": "2.32"}, "to_the_nearest_other_copy_Å": "2.57 to 2.79", "mean_bader_charge_e": -0.2, "work_function_eV": 5.7, "largest_move_of_a_slab_atom_Å": 0.62, "the_last_copy_is_bonded": "C to 2 Ni", "the_last_copy's_wavenumbers_cm-1": "114 257 350 431 488 1810", "structure_Å": "C 7.06 7.90 0.72; O 6.45 7.60 1.69; C 6.12 4.83 1.45; O 6.33 4.86 2.58; C 6.99 0.16 1.88; O 7.35 -0.06 2.95; C 1.17 0.12 1.48; O 1.25 0.34 2.60; C 3.89 3.25 1.88; O 3.71 3.61 2.95; C 9.33 8.07 1.99; O 9.51 8.02 3.12; C 1.37 3.61 0.77; O 1.09 3.01 1.74; C 9.60 5.52 0.75; O 9.03 5.23 1.74; C 8.56 2.40 1.47; O 8.63 2.55 2.61; C 1.60 5.89 2.16; O 1.66 5.99 3.29; C 3.59 7.66 1.48; O 3.83 7.82 2.59; C 4.60 0.87 1.23; O 4.07 0.35 2.15"}}, {"copies": 14, "per_nm²": 13.4, "mean_of_all_copies_eV": {"rev-vdW-DF2": -0.87, "r²SCAN+rVV10": -1.01, "optB88-vdW": -0.83, "RPBE": -0.28}, "in_rev-vdW-DF2": {"copies_by_their_bonds": {"C to 1 Ni": 8, "C to 2 Ni": 3, "C to 1 Ni and 1 Si": 2, "C to 2 Ni and 1 Si": 1}, "bonds_to_the_slab_Å": {"C–Ni": "1.78 to 1.97", "C–Si": "1.95 to 2.36"}, "to_the_nearest_other_copy_Å": "2.49 to 2.69", "mean_bader_charge_e": -0.25, "work_function_eV": 5.78, "largest_move_of_a_slab_atom_Å": 1.0, "the_last_copy_is_bonded": "C to 1 Ni", "the_last_copy's_wavenumbers_cm-1": "112 160 367 415 451 2052", "structure_Å": "C 5.53 5.28 1.31; O 5.28 5.61 2.38; C 8.94 1.98 1.33; O 9.23 1.75 2.41; C 0.65 10.06 1.38; O 0.87 10.19 2.50; C 3.63 11.12 0.65; O 3.37 10.51 1.62; C 2.18 5.34 2.03; O 2.63 5.05 3.04; C 4.50 2.97 2.13; O 4.61 2.92 3.27; C 8.09 6.50 1.12; O 7.90 6.01 2.17; C 8.65 8.79 2.06; O 8.31 9.22 3.06; C 0.39 7.16 2.16; O 0.47 7.23 3.32; C 3.28 7.70 1.36; O 3.39 7.94 2.48; C 2.21 2.91 0.72; O 1.66 2.60 1.72; C 10.18 4.57 1.11; O 9.75 4.34 2.19; C 6.83 -1.50 0.66; O 6.58 -2.10 1.65; C 6.63 0.73 1.93; O 6.53 0.84 3.07"}}, {"copies": 15, "per_nm²": 14.3, "mean_of_all_copies_eV": {"rev-vdW-DF2": -0.77, "r²SCAN+rVV10": -0.91, "optB88-vdW": -0.74, "RPBE": -0.16}, "in_rev-vdW-DF2": {"copies_by_their_bonds": {"C to 1 Ni": 8, "C to 2 Ni": 3, "C to 1 Ni and 1 Si": 3, "C to 2 Ni and 1 Si": 1}, "bonds_to_the_slab_Å": {"C–Ni": "1.78 to 1.99", "C–Si": "1.94 to 2.33"}, "to_the_nearest_other_copy_Å": "2.53 to 2.70", "mean_bader_charge_e": -0.27, "work_function_eV": 5.85, "largest_move_of_a_slab_atom_Å": 0.97, "the_last_copy_is_bonded": "C to 1 Ni and 1 Si", "the_last_copy's_wavenumbers_cm-1": "173 260 328 382 421 1766", "structure_Å": "C 2.17 2.84 0.66; O 1.61 2.51 1.65; C 3.22 7.58 1.34; O 3.34 7.81 2.46; C 6.28 8.58 0.69; O 6.00 8.01 1.69; C 5.40 5.28 1.27; O 5.21 5.52 2.37; C 0.39 7.05 2.09; O 0.47 7.12 3.25; C 2.16 5.23 2.00; O 2.57 4.93 3.03; C 9.32 1.68 1.54; O 9.54 1.49 2.64; C 8.71 8.70 2.04; O 8.40 9.06 3.09; C 10.12 4.49 1.16; O 9.75 4.27 2.25; C 8.07 6.45 1.09; O 7.88 6.01 2.17; C 4.37 2.83 1.96; O 4.47 2.68 3.09; C 6.82 0.54 2.21; O 6.72 0.62 3.35; C 4.74 0.36 0.69; O 4.13 0.12 1.67; C 0.80 9.95 1.35; O 1.06 10.01 2.47; C 7.18 2.95 0.99; O 7.17 3.34 2.10"}}, {"copies": 16, "per_nm²": 15.3, "mean_of_all_copies_eV": {"rev-vdW-DF2": -0.62, "r²SCAN+rVV10": -0.74, "optB88-vdW": -0.58, "RPBE": 0.02}, "in_rev-vdW-DF2": {"copies_by_their_bonds": {"C to 1 Ni": 6, "C to 2 Ni": 4, "C to 1 Ni and 1 Si": 2, "C to 3 Ni": 2, "C to 1 Si": 2}, "bonds_to_the_slab_Å": {"C–Ni": "1.80 to 2.03", "C–Si": "1.89 to 1.90"}, "to_the_nearest_other_copy_Å": "2.42 to 2.62", "mean_bader_charge_e": -0.3, "work_function_eV": 5.9, "largest_move_of_a_slab_atom_Å": 0.67, "the_last_copy_is_bonded": "C to 1 Si", "the_last_copy's_wavenumbers_cm-1": "185 248 313 377 398 1900", "structure_Å": "C 8.91 2.46 1.43; O 8.97 2.66 2.56; C 7.29 0.36 2.20; O 7.28 0.28 3.34; C 6.89 5.60 0.94; O 7.12 5.50 2.08; C 3.71 2.58 2.23; O 3.65 2.47 3.36; C 4.57 4.80 1.34; O 4.53 5.20 2.44; C 9.92 5.42 0.82; O 9.52 5.19 1.90; C 4.53 10.53 0.82; O 4.13 10.30 1.90; C 9.41 9.91 1.34; O 9.38 10.31 2.44; C 6.57 8.52 0.72; O 5.98 7.97 1.61; C 8.55 7.69 2.23; O 8.49 7.58 3.36; C 1.72 3.41 0.72; O 1.14 2.86 1.61; C 3.52 7.57 1.43; O 3.57 7.76 2.56; C 2.05 0.49 0.94; O 2.28 0.39 2.08; C 1.89 5.47 2.20; O 1.88 5.39 3.34; C 0.87 7.90 1.30; O 0.98 8.07 2.44; C 6.26 2.79 1.30; O 6.37 2.96 2.44"}}], "denser_layers": "With 17 copies PET-MAD's relaxations left no such layer: two copies came within bonding distance (14 starts); one of the slab's atoms left its site (10 starts); a copy rose out of contact with the slab (8 starts). DFT didn't try that count. Beyond 12 in the cell further copies are unbound against CO(g) in every method, so those rows are forced packings. A real layer may saturate well before that, or take up more by rebuilding the face further.", "lower_structures": ["In rev-vdW-DF2, with 16 in the cell, a start in which one of the slab's atoms left its site ended 2.46 eV a cell lower, so that layer is at best metastable."], "whether_the_methods_agree_on_further_copies": {"margin_eV": 0.05, "on_each_member's_sign": {"agree": 4, "disagree": 2, "too_close_to_tell": 1}, "on_each_pair's_order": {"agree": 18, "disagree": 0, "too_close_to_tell": 3}}, "doubts": ["Some of these results are doubtful; see the notes after them."], "notes_on_the_results": {"doubts": ["With 14, 15 in the cell, atoms of the slab move by up to 1.0 Å, which the listed structures don't show. So those energies include a lifting of atoms or a rebuilding of the face, which wasn't searched for itself. They can lie several eV a cell above the lowest, so no further copy's energy is listed between such a row and the next."]}, "run_times": ["a search for a fragment's layers with the learned potential PET-MAD (112 atoms): 4,357 s on 16 vCPUs (AMD EPYC).", "anneals by molecular dynamics, and relaxations with a learned potential, and not DFT, 10 runs (74 to 104 atoms): 27 to 144 s each on one shared H100.", "relaxations with a learned potential, and not DFT, 10 runs (74 to 104 atoms): 1 to 2 s each on one shared H100.", "rev-vdW-DF2 relaxation of a slab in our DFT code, 41 runs (72 to 104 atoms): 23 to 540 s each on 16 vCPUs (AMD EPYC).", "rev-vdW-DF2 single point on a slab in our DFT code, with a search for lower electronic states, 12 runs (72 to 104 atoms): 21 to 447 s each on 16 vCPUs (AMD EPYC).", "r²SCAN+rVV10 single point on a slab in our DFT code, with a search for lower electronic states, 11 runs (72 to 104 atoms): 89 to 230 s each on 16 vCPUs (AMD EPYC, Intel Xeon).", "optB88-vdW single point on a slab in our DFT code, with a search for lower electronic states, 11 runs (72 to 104 atoms): 32 to 78 s each on 16 vCPUs (AMD EPYC).", "RPBE single point on a slab in our DFT code, with a search for lower electronic states, 11 runs (72 to 104 atoms): 26 to 50 s each on 16 vCPUs (AMD EPYC).", "rev-vdW-DF2 force constants of an adsorbate by finite differences in our DFT code, 10 runs (74 to 104 atoms): 160 to 283 s each on 16 vCPUs (AMD EPYC)."]}